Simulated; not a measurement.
{"formula": "SrTiO3", "space_group": "Pm-3m", "property": "a dopant's or impurity's charge states, levels and formation energy", "of": {"defect": "interstitial Ar"}, "series": ["Guests between the atoms in SrTiO3 (Pm-3m)", "Ar between the atoms in different crystals"], "results": {"r²SCAN": {"method": {"name": "r²SCAN supercell at one k-point, searched from several starting structures in PBEsol, corrected for its size, and set against HSE06's band edges, with the energies of the states that are stable or nearly so from a larger supercell of 130 atoms", "program": "VASP 6.6.1 for the supercells and the alignment of the band edges, and our DFT code for the host's permittivities, gap in HSE06 and competing phases, with our own scripts for the search, the relaxations and the size correction", "known_error": "As it's run here, against 10 measured levels of interstitials (all in Si or Ge), this method was 0.08 eV off on average, or 7% of the gap (18% at worst), where guessing mid-gap is 27% off. Any that it didn't find in the gap (2) count as at its edge. That passed our mark. The tests of the method as it's run here weren't blind: the calculation, and our rules for which values count, were refined after results on those cases had been seen, though nothing was fitted to them. Formation energies were checked only for 8 interstitial 3d metals in Si, and were 0.43 eV (16%) from measured ones on average, and mostly too low.", "formation_energies": "They are VASP's, all lowered by 0.21 eV, which is our DFT code's difference from it on single points at a charge of +2, each with its own elements. That is because VASP's PAW files here are lighter."}, "values": {"host_band_gap_in_HSE06_eV": 3.33, "stable_charges": [2, 0], "transition_levels": [{"charges": "+2/0", "above_valence_band_eV": 1.83, "below_conduction_band_eV": 1.5}], "formation_energy_with_fermi_level_at_valence_band_top_eV": {"+2": 3.4, "+1": 5.67, "0": 7.07}, "formation_energy_with_fermi_level_in_mid_gap_eV": 6.74, "growth_for_these_energies": {"favours_the_defect": "most", "chemical_potentials_from_elements_at_0_K_eV": {"Ar": 0.0}, "in_equilibrium_with": ["elemental Ar"]}, "capture_of_a_carrier": {"charge_before": 1, "captures": "electron", "zero_phonon_line_eV": 1.92, "relaxation_energy_eV": 1.64, "mean_phonon_energy_meV": 70, "huang_rhys_factor": 23.2, "classical_barrier_to_nonradiative_capture_eV": 0.01, "emission_peak_if_radiative_eV": null, "emission_width_at_300_K_eV": null}, "further_charges_may_be_stable": true}, "bader_charges": {"method": "Bader's partition of r²SCAN's density in our DFT code, on VASP's structures and spins, in units of e. They are usually much smaller than formal charges.", "by_the_cell's_charge": {"+2": {"guest": -0.02, "nearest_neighbours": [{"element": "Sr", "count": 2, "mean_charge": 1.61, "in_the_perfect_crystal": 1.63}, {"element": "Ti", "count": 2, "mean_charge": 2.26, "in_the_perfect_crystal": 2.34}, {"element": "O", "count": 6, "mean_charge": -1.19, "in_the_perfect_crystal": -1.32}]}, "0": {"guest": -0.04, "nearest_neighbours": [{"element": "Sr", "count": 3, "mean_charge": 1.6, "in_the_perfect_crystal": 1.63}, {"element": "Ti", "count": 2, "mean_charge": 2.24, "in_the_perfect_crystal": 2.34}, {"element": "O", "count": 7, "mean_charge": -1.3, "in_the_perfect_crystal": -1.32}]}}}, "second_code": {"method": "Our DFT code repeated the stable states in r²SCAN as single points on VASP's structures and spins, with its own PAW files and its own energies of the elements. It then searched each for a lower electronic state, with the spin free and the atoms held. The structures, the band edges, any change in a larger supercell and any hydrogen-like estimate are taken from the first calculation, so those aren't checked.", "levels_above_valence_band": {"(+2/0)": {"VASP_eV": 1.83, "dft_eV": 1.85, "difference_as_percent_of_the_gap": 0.6}}, "formation_energy_from_the_elements_in_mid_gap": {"VASP_eV": 6.95, "dft_eV": 6.74, "difference_as_percent": -3.0}, "search_by_charge": {"+2": "It found no state more than 0.05 eV lower.", "0": "It found no state more than 0.05 eV lower."}}}, "HSE06": {"method": {"name": "HSE06 supercell at one k-point, with the atoms relaxed from where r²SCAN left them after a search in PBEsol, and corrected for its size, with r²SCAN's changes of energy in a larger supercell of 130 atoms", "program": "Our DFT code, after the semilocal runs in VASP 6.6.1, with our own scripts for the search, the relaxations and the size correction", "known_error": "As it's run here, against 9 measured levels of interstitials (all in Si or Ge), this method was 0.13 eV off on average, or 12% of the gap (28% at worst), where guessing mid-gap is 26% off. Any that it didn't find in the gap (2) count as at its edge. That missed our pass mark, since it lacked over a fifth of the levels. It gave no value for 1 more. The tests of the method as it's run here weren't blind: the calculation, and our rules for which values count, were refined after results on those cases had been seen, though nothing was fitted to them."}, "values": {"host_band_gap_eV": 3.33, "stable_charges": [2, 0], "transition_levels": [{"charges": "+2/0", "above_valence_band_eV": 1.97, "below_conduction_band_eV": 1.36}], "further_charges_may_be_stable": true}}, "DD-RSH-CAM": {"method": {"name": "DD-RSH-CAM supercell at one k-point, with the atoms relaxed from where r²SCAN left them after a search in PBEsol, and corrected for its size, with r²SCAN's changes of energy in a larger supercell of 130 atoms", "program": "Our DFT code, after the semilocal runs in VASP 6.6.1, with our own scripts for the search, the relaxations and the size correction", "known_error": "As it's run here, against 9 measured levels of interstitials (all in Si or Ge), this method was 0.23 eV off on average, or 20% of the gap (54% at worst), and mostly too high, where guessing mid-gap is 26% off. Any that it didn't find in the gap (2) count as at its edge. That missed our pass mark, since it lacked over a fifth of the levels. It gave no value for 1 more. The tests of the method as it's run here weren't blind: the calculation, and our rules for which values count, were refined after results on those cases had been seen, though nothing was fitted to them."}, "values": {"host_band_gap_eV": 4.27, "stable_charges": [2, 0], "transition_levels": [{"charges": "+2/0", "above_valence_band_eV": 2.59, "below_conduction_band_eV": 1.68}], "further_charges_may_be_stable": true}}}, "agreement": "The functionals r²SCAN, HSE06 and DD-RSH-CAM agree that this defect can turn positive (a donor level), and that it is stable at a charge of +2 and 0. A level counts here however deep it is, and needn't dope the crystal. Further charges may be stable in each. The one level that can be compared is (+2/0): r²SCAN, HSE06 and DD-RSH-CAM put it 55%, 59% and 61% of the way up their gaps, and differ by 6% of the gap. These results aren't independent: the hybrids start from r²SCAN's structures and spins, or from each other's, and try no other charge, and r²SCAN takes HSE06's band edges.", "formation_energy_from_the_elements_in_mid_gap": {"about": "The guest comes from its element at 0 K, and any atom that it replaces returns to its own, so no compound limits their chemical potentials. The Fermi level is in the middle of HSE06's gap, and each method has its own lowest charge there. The elements have r²SCAN's structures and magnetic orders in each method, but for weak moments and moves worth under 0.05 eV, and any change that r²SCAN found in a larger supercell is added in each. Unless it's noted otherwise, the r²SCAN and rev-vdW-DF2 values are VASP's, shifted by our DFT code's difference from it on single points in r²SCAN. The HSE06 value comes from the same code and supercells as its levels, with no dispersion forces. The rev-vdW-DF2 value comes from single points in VASP on r²SCAN's structures and spins, at each charge within 0.5 eV of the lowest in r²SCAN. HSE06's and rev-vdW-DF2's formation energies haven't been checked against measurements. The shift of VASP's values is 0.21 eV downwards.", "r²SCAN": {"program": "VASP, shifted towards our DFT code", "charge": 2, "energy_eV": 6.74}, "HSE06": {"program": "our DFT code", "charge": 2, "energy_eV": 6.62, "by_charge_with_fermi_level_at_valence_band_top_eV": {"+2": 3.29, "0": 7.22}}, "rev-vdW-DF2": {"program": "VASP, shifted towards our DFT code", "charge": 2, "energy_eV": 6.39}, "agreement": {"on_the_sign": "they agree", "spread_eV": 0.35, "spread_as_percent_of_the_mean_size": 5}}, "explaining_quantities": {"about": "These are for the first supercell, and the charges that came out stable, except those whose energy is only an estimate. Each functional relaxes from the last one's structure, and stops once it's predicted to gain under 8 meV more (16 in r²SCAN, after its first step), so distances may be a few hundredths of an Å off its own minimum, or still the last one's. One k-point can split bonds that should be equal, by as much as 6% for a soft centre in a narrow gap, and so a splitting of that size doesn't show a real distortion. A guest's move off its site may be false too. Orbitals are Kohn–Sham ones at the supercell's one k-point, which misses the band edges, and count from that functional's own valence-band top with no correction for the cell's charge, so they aren't transition levels. The nearest atoms needn't all be bonded.", "host_band_edges_on_r²SCAN's_structure_with_the_mean_potentials_aligned": {"r²SCAN": {"valence_band_top_eV": 0.0, "conduction_band_bottom_eV": 2.24}, "HSE06": {"valence_band_top_eV": -0.7, "conduction_band_bottom_eV": 2.63}}, "r²SCAN": {"moments_and_shares": "within VASP's atomic spheres", "by_charge": {"+2": {"nearest_atoms_Å": {"Ti": [2.38, 2.42], "O": [2.41, 2.56, 2.66, 2.76, 2.77, 2.89, 2.94, 2.97], "Sr": [2.63, 2.72]}, "largest_move_of_a_host_atom_Å": 1.76, "the_cell's_moment_μB": 0, "highest_filled_orbital": {"eV": -0.3, "percent_on_the_guest": 0}, "lowest_empty_orbital": {"eV": 2.63, "percent_on_the_guest": 0}}, "0": {"nearest_atoms_Å": {"Ti": [2.4, 2.42], "O": [2.53, 2.55, 2.58, 2.77, 2.8, 2.82, 2.9], "Sr": [2.65, 2.81]}, "largest_move_of_a_host_atom_Å": 2.03, "the_cell's_moment_μB": 0, "highest_filled_orbital": {"eV": -0.08, "percent_on_the_guest": 0}, "lowest_empty_orbital": {"eV": 2.66, "percent_on_the_guest": 0}}}}, "HSE06": {"moments_and_shares": "Hirshfeld's and Voronoi's, in our DFT code", "by_charge": {"+2": {"nearest_atoms_Å": {"O": [2.41, 2.57, 2.63, 2.77, 2.79, 2.91, 2.93, 2.98], "Ti": [2.42, 2.44], "Sr": [2.65, 2.72]}, "largest_move_of_a_host_atom_Å": 1.77, "the_cell's_moment_μB": 0, "highest_filled_orbital": {"eV": -0.29, "percent_on_the_guest": 0}, "lowest_empty_orbital": {"eV": 3.83, "percent_on_the_guest": 0}}, "0": {"nearest_atoms_Å": {"Ti": [2.43, 2.44], "O": [2.52, 2.56, 2.59, 2.76, 2.8, 2.84, 2.89], "Sr": [2.68, 2.81]}, "largest_move_of_a_host_atom_Å": 2.06, "the_cell's_moment_μB": 0, "highest_filled_orbital": {"eV": -0.22, "percent_on_the_guest": 0}, "lowest_empty_orbital": {"eV": 3.85, "percent_on_the_guest": 0}}}}, "DD-RSH-CAM": {"moments_and_shares": "Hirshfeld's and Voronoi's, in our DFT code", "by_charge": {"+2": {"nearest_atoms_Å": {"O": [2.4, 2.55, 2.63, 2.77, 2.79, 2.93, 2.94, 3.0], "Ti": [2.41, 2.44], "Sr": [2.66, 2.73]}, "largest_move_of_a_host_atom_Å": 1.76, "the_cell's_moment_μB": 0, "highest_filled_orbital": {"eV": -0.29, "percent_on_the_guest": 0}, "lowest_empty_orbital": {"eV": 4.77, "percent_on_the_guest": 0}}, "0": {"nearest_atoms_Å": {"Ti": [2.44, 2.44], "O": [2.53, 2.55, 2.59, 2.76, 2.8, 2.84, 2.89], "Sr": [2.7, 2.81]}, "largest_move_of_a_host_atom_Å": 2.05, "the_cell's_moment_μB": 0, "highest_filled_orbital": {"eV": -0.27, "percent_on_the_guest": 0}, "lowest_empty_orbital": {"eV": 4.81, "percent_on_the_guest": 0}}}}}, "structure": {"host": {"relaxed_in": "r²SCAN", "relaxed_by": "our DFT code", "cell": {"a": 3.907}, "sites": [["Sr", "1a", 0, 0, 0], ["Ti", "1b", 0.5, 0.5, 0.5], ["O", "3c", 0, 0.5, 0.5]], "starting_structure": "a measured one from the Crystallography Open Database"}, "defect_in_r²SCAN": {"supercell_vectors_Å": [[3.907, 7.813, 3.907], [3.907, 3.907, -7.813], [-3.907, 7.813, -3.907]], "the_16_nearest_atoms_from_the_guest_by_charge_Å": {"+2": [["Ti", 0.78, 0.18, 2.24], ["O", 2.16, 0.09, -1.07], ["Ti", 0.62, 0.15, -2.34], ["O", -1.24, 0.17, 2.24], ["Sr", -1.49, -2.16, -0.1], ["O", -1.26, 0.14, -2.34], ["Sr", -1.37, 2.34, -0.12], ["O", 0.69, -1.74, 2.03], ["O", 0.66, 2.05, 1.74], ["O", 0.64, 2.07, -1.91], ["O", 0.66, -1.77, -2.25], ["O", -2.96, 0.26, -0.07], ["O", 2.6, 0.16, 1.75], ["Sr", 2.78, -1.97, 0.04], ["Sr", 2.72, 2.19, 0.05], ["Ti", -3.1, 0.12, 1.88]], "0": [["Ti", 0.25, -2.3, -0.65], ["Ti", 0.29, 2.2, -0.97], ["O", 0.24, 2.08, 1.41], ["O", 0.25, 0.87, -2.38], ["O", 0.15, -2.17, 1.38], ["Sr", -2.04, -0.11, 1.68], ["O", -1.62, 2.13, -0.71], ["O", 2.13, -1.75, -0.5], ["Sr", 2.39, -0.02, 1.47], ["O", -1.65, -2.2, -0.62], ["O", 2.18, 1.8, -0.61], ["Sr", -1.88, -0.16, -2.54], ["O", 0.29, -1.99, -2.48], ["O", 0.36, -0.05, 3.2], ["O", -3.44, -0.04, -0.51], ["Sr", 2.39, -0.12, -2.56]]}}}, "notes": {"on all the methods": ["The perfect crystal gains by a distortion that a defect or a carrier set off in another calculation, so it is probably unstable at 0 K. These numbers count from the undistorted form, and a state whose cell has taken up that distortion comes out too low.", "Where this defect is positive, the Ar atom itself probably stays neutral, and the carriers lie mostly on the host's atoms, so those levels aren't Ar's own. It wasn't tested whether the same distortion would hold them without the Ar, and no barrier to it was calculated.", "Charges from +2 to −2 were calculated, in a supercell of 60 atoms whose images lie 9.6 Å apart. There, at one mean-value k-point, away from Γ, VASP relaxed 61 defect structures with PBEsol, and then, with r²SCAN, the best at each charge that the defect held. A relaxation stops, often at its first step in the second functional, once it is predicted to gain under 4 meV more in the first or 8 meV in the second (16 after its first step), and that gain is counted. One that runs out of steps may have up to 50 meV left. The size correction (after Kumagai and Oba) uses a static permittivity taken as over 200. In our DFT code's perturbation theory with r²SCAN a polar vibration is imaginary, at 91i cm⁻¹, so the crystal has no static permittivity of its own, and that vibration is taken as real and very soft. Of the structures in PBEsol, 48 began from random places, at charges of +2 and 0. An earlier best structure at each such charge was also relaxed further in PBEsol, towards a tolerance of 0.2 meV. Where PBEsol left other forms near the best there, the lowest few were relaxed in r²SCAN too. That stage found no clearly lower state that is counted.", "The search didn't go past a charge of +2, at which two O are bonded to each other. Such a state can often take a further hole, so a higher charge may be stable.", "Only its likeliest places and some random ones were calculated, so a lower one may have been missed.", "A guest that takes a host atom's site, and leaves that atom between the others, can count as this defect too, but the search often misses such forms. The values aren't compared with those of the two as separate defects, which may cost less.", "At a charge of 0 it has in effect taken one O's site in the first supercell, so the atom without a site is the host's.", "Only the nearest neighbours are listed, so longer bonds may be left out.", "Every value leaves out spin–orbit coupling, which in r²SCAN narrows the host's gap by 0.02 eV (1%).", "The host was relaxed with its symmetry kept. On a coarser k-mesh that both codes took, VASP's gap with the supercell's PAW files differs from our DFT code's in HSE06 by −0.077 eV (−2.3%), and in DD-RSH-CAM by −0.089 eV (−2.1%). The conduction-band bottom is set by our DFT code's gap, so depths below it from VASP's cells would change by as much against VASP's own.", "DD-RSH-CAM's share of exact exchange comes from the electronic permittivity in r²SCAN, and wasn't made self-consistent. Fitted to the screening in the random-phase approximation on r²SCAN's bands, its inverse range is 1.43 Å⁻¹.", "The search can still miss a lower structure. In 91 settled defects of a random sample, twelve further random starting structures at each charge that they held lowered the least energy at some Fermi level by over 0.1 eV in 11, in r²SCAN's first supercell. The median of those falls was 0.4 eV (17% of the gap), and the largest 1.9 eV. Counting unstable charges too, 27 of 424 states fell by over 0.1 eV. This record's search had one more round than was tested there, and how often that still misses a structure wasn't measured.", "To scale any error here, 0.1 eV is 3% of this crystal's gap in HSE06. The tests and other runs of ours that the methods' notes cite mostly used earlier builds of the programs."], "on r²SCAN": ["Aligned by the mean electrostatic potential, HSE06's valence-band top lies 0.70 eV below r²SCAN's, and its conduction-band bottom 0.39 eV above r²SCAN's, whose gap is 2.24 eV with the supercell's settings. Unless it is said below, a deep level stays put while those edges move, so its depth changes by that edge's shift.", "With r²SCAN, VASP also relaxed the states that are stable or nearly so in a larger supercell, of 130 atoms whose images lie 12.4 Å apart, and corrected them likewise. That changed their energies by −0.36 eV at +2, −0.48 eV at +1 and −0.39 eV at 0. The results include those changes, while the structures and the relaxation that follows a capture are the first cell's. Any other charge takes the change of the nearest one that was repeated. Counting from the valence-band top, the first cell alone gave (+2/0) at 1.85 eV. A still larger cell might move the formation energy by up to as much again, either way.", "The level (+2/0) takes more than one electron at once (negative U), and there the charge +1 lies 0.43 eV higher.", "At a charge of 0, it has 2 Ti at 2.41 Å, 7 O at 2.53 to 2.90 Å and 3 Sr at 2.65 to 3.16 Å, and one O atom has moved 2.0 Å away from it. At a charge of +2, it has 2 Ti at 2.38 to 2.42 Å, 6 O at 2.41 to 2.89 Å and 2 Sr at 2.63 to 2.72 Å, and one O atom has moved 1.8 Å away from it, and two O have formed a bond of 1.46 Å.", "At a charge of +1 the defect can capture an electron from the conduction-band bottom, which frees 1.92 eV. The atoms then move, by 2.6 amu^½ Å in mass-weighted distance, and give 1.64 eV to phonons, so the emission peaks at 0.29 eV. Of that relaxation, 0.31 eV is the correction for the cell's size, mostly for the ions' polarisation beyond it. The motion and its forces are only those within the cell. By the forces that set off that motion, the phonons' mean energy is 70 meV, and so the Huang–Rhys factor is 23. That makes the band 0.80 eV wide at half its height in the cold, and 0.85 eV at 300 K. The two states' parabolas cross 0.01 eV up, which is the classical barrier to capture without light. Any error in HSE06's gap passes into these energies. This capture is at the level (+1/0), 1.41 eV above the valence-band top and 1.92 eV below the conduction-band bottom. That isn't among the levels above, since the state at a charge of +1 misses being stable by 0.43 eV where it comes nearest. In that state, with one unpaired electron and 92% of the atoms' spin on two O, it has 2 Ti at 2.38 Å, 7 O at 2.55 to 2.88 Å and 3 Sr at 2.66 to 3.13 Å, and one O atom has moved 2.1 Å away from it. Stiff modes rule the phonons' mean energy, so the Huang–Rhys factor is a lower bound. By these energies so much of what the capture frees goes to phonons that it would hardly give light, so its peak and width are only for information. In our tests of an earlier version of this method in GaN, emission peaks were 0.15 to 0.9 eV too low, or 4 to 26% of its gap.", "In such a compound of Ti, HSE06's gap may be too wide as well as too narrow, and the levels' depths err with it. The edges' error also passes into the formation energies of charged states, and of those with a shallow or localised carrier.", "At a charge of +2, some of the holes are in a bond between the host's own O atoms. In r²SCAN the lowest such bond that we found in the perfect crystal, calculated likewise, has its own level (+2/0) 0.34 eV above the valence-band top. To move two of the defect's holes into one far away would cost 3.00 eV at +2.", "The chemical potentials rest on energies at 0 K in r²SCAN, by our DFT code, of the elements, the host and any competing phases, each relaxed within its symmetry and searched for lower magnetic states in small cells. Those phases were picked from lists of known and predicted crystals by earlier calculations and learned potentials' estimates, so one may have been missed. Unmeasured cells that seem to be only the host with a little of the guest weren't counted.", "Between the charges +2 and 0 this Ar's Bader charge changes by only 0.02 e, so the carriers that make that difference probably lie mostly on the host's atoms."], "on HSE06": ["Our DFT code then relaxed the perfect cell and three of the defect's structures in HSE06, on the same lattice. The perfect cell's atoms hardly moved. The valence-band top is the perfect cell's highest level, moved by HSE06's step from its k-point to the true top, and the gap of 3.3 eV is HSE06's by our DFT code.", "At each structure's end our DFT code searched for a lower electronic state, with the net spin free. The atoms were held in that search, so it can miss a state that is lower only once they have moved. For the states that count it found none more than 0.03 eV lower.", "With r²SCAN, VASP also relaxed the states that are stable or nearly so in a larger supercell, of 130 atoms whose images lie 12.4 Å apart, and corrected them likewise. That changed their energies by −0.36 eV at +2, −0.48 eV at +1 and −0.39 eV at 0. HSE06 wasn't run in that cell, and its energies at those charges are given the same changes. Any other charge takes the change of the nearest one that was repeated.", "As the Fermi level rises through the gap, the defect's charge goes from +2 to 0. (+2/0) lies 1.97 eV above the valence-band top and 1.36 eV below the conduction-band bottom. It takes more than one electron at once (negative U), and there the charge +1 lies 0.68 eV higher. No negative state was found to be stable in the gap.", "Counting from the valence-band top, the study from r²SCAN's energies, in the same gap, has (+2/0) at 1.83 eV.", "At a charge of 0, it has 2 Ti at 2.43 Å, 7 O at 2.52 to 2.89 Å and 3 Sr at 2.68 to 3.18 Å, and one O atom has moved 2.1 Å away from it. At a charge of +2, it has 7 O at 2.41 to 2.93 Å, 2 Ti at 2.43 Å and 2 Sr at 2.65 to 2.72 Å, and one O atom has moved 1.8 Å away from it, and two O have formed a bond of 1.41 Å.", "The defect's own relaxation in HSE06 gained 0.11 eV at +2, 0.07 eV at +1 and 0.12 eV at 0.", "In such a compound of Ti, HSE06's gap may be too wide as well as too narrow, and the levels' depths err with it.", "At a charge of +2, some of the holes are in a bond between the host's own O atoms. In HSE06 the lowest such bond that we found in the perfect crystal, calculated likewise, has its own level (+2/0) 0.53 eV above the valence-band top. To move two of the defect's holes into one far away would cost 2.87 eV at +2."], "on DD-RSH-CAM": ["Our DFT code then relaxed the perfect cell and three of the defect's structures in DD-RSH-CAM, on the same lattice. The perfect cell's atoms hardly moved. The valence-band top is the perfect cell's highest level, moved by DD-RSH-CAM's step from its k-point to the true top, and the gap of 4.3 eV is DD-RSH-CAM's by our DFT code. DD-RSH-CAM's share of exact exchange falls from 100% at short range to 18% at long range, which is the inverse of the crystal's electronic permittivity, and is half way between at 0.3 Å. Where a band edge is made of d levels whose shell isn't full, DD-RSH-CAM's gap can be far too wide: by 1 to 3 eV in the monoxides from MnO to NiO (Liu et al., 2020, J. Phys.: Condens. Matter 32, 015502). In our tests it is 0.7 eV too wide in TiO₂, whose shell is empty, and in LiCoO₂, whose cobalt has no moment, it is 6.5 eV where HSE06 gives 4.2.", "At each structure's end our DFT code searched for a lower electronic state, with the net spin free. The atoms were held in that search, so it can miss a state that is lower only once they have moved. For the states that count it found none more than 0.03 eV lower.", "With r²SCAN, VASP also relaxed the states that are stable or nearly so in a larger supercell, of 130 atoms whose images lie 12.4 Å apart, and corrected them likewise. That changed their energies by −0.36 eV at +2, −0.48 eV at +1 and −0.39 eV at 0. DD-RSH-CAM wasn't run in that cell, and its energies at those charges are given the same changes. Any other charge takes the change of the nearest one that was repeated.", "As the Fermi level rises through the gap, the defect's charge goes from +2 to 0. (+2/0) lies 2.59 eV above the valence-band top and 1.68 eV below the conduction-band bottom. It takes more than one electron at once (negative U), and there the charge +1 lies 0.68 eV higher. No negative state was found to be stable in the gap.", "Counting from the valence-band top, the study from r²SCAN's energies, in HSE06's gap of 3.3 eV, has (+2/0) at 1.83 eV. That puts (+2/0) 1.50 eV below HSE06's conduction-band bottom.", "At a charge of 0, it has 2 Ti at 2.44 Å, 7 O at 2.53 to 2.89 Å and 3 Sr at 2.70 to 3.19 Å, and one O atom has moved 2.0 Å away from it. At a charge of +2, it has 6 O at 2.40 to 2.93 Å, 2 Ti at 2.41 to 2.44 Å and 2 Sr at 2.66 to 2.73 Å, and one O atom has moved 1.8 Å away from it, and two O have formed a bond of 1.40 Å.", "The defect's own relaxation in DD-RSH-CAM gained 0.18 eV at +2, 0.14 eV at +1 and 0.23 eV at 0.", "At a charge of +2, some of the holes are in a bond between the host's own O atoms. In DD-RSH-CAM the lowest such bond that we found in the perfect crystal, calculated likewise, has its own level (+2/0) 1.04 eV above the valence-band top. To move two of the defect's holes into one far away would cost 3.09 eV at +2."]}, "run_times": ["HSE06 single point, with a search for lower states, in our DFT code (60 atoms): 207 s on 8 vCPUs (AMD EPYC).", "HSE06 relaxation, with a search for lower states, in our DFT code, 4 runs (60 to 61 atoms): 83 to 3,036 s each on 8 vCPUs (AMD EPYC, Intel Xeon).", "HSE06 band edges of the host in our DFT code (5 atoms): 6 s on 16 vCPUs (AMD EPYC).", "DD-RSH-CAM single point, with a search for lower states, in our DFT code (60 atoms): 386 s on 8 vCPUs (AMD EPYC).", "DD-RSH-CAM relaxation, with a search for lower states, in our DFT code, 4 runs (60 to 61 atoms): 120 to 1,471 s each on 8 vCPUs (AMD EPYC, Intel Xeon).", "DD-RSH-CAM band edges of the host in our DFT code (5 atoms): 7 s on 16 vCPUs (AMD EPYC).", "HSE06 single point of a reference in our DFT code (1 atoms): 6 s on 8 vCPUs (AMD EPYC).", "r²SCAN single point, with a search for lower states, in our DFT code, 3 runs (60 to 61 atoms): 40 to 204 s each on 8 vCPUs (AMD EPYC, Intel Xeon).", "r²SCAN single point of a reference in our DFT code (1 atoms): 6 s on 8 vCPUs (Intel Xeon)."]}